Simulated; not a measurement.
{"material": "amorphous B₀.₇Al₀.₃O₁.₅ on monolayer WS₂", "family": "amorphous insulators on monolayer channels", "design": {"channel": "WS2", "host": "B", "guest": "Al", "share": 0.3, "nitrogen": 0}, "what": "one periodic stack of amorphous B₀.₇Al₀.₃O₁.₅ and monolayer WS₂, with two interfaces", "formula": "Al17W12B39H8O88S24", "method": "A stack is periodic, with one perfect trigonal prismatic sheet of 12 formula units between the two faces of a film of the insulator. The film was melted and quenched alone by the learned potential PET-MAD, with every mass set to 25 u, and four hydrogens on each face, which extra anions balance (two H₂O in an oxide). Restraints kept it within 21 Å, the anions apart, and each hydrogen on an anion near its face. That potential, with D3's dispersion, laid the sheet on the film and set the stack's height. Then r²SCAN+rVV10 relaxed its atoms for up to about eight steps at Γ, and r²SCAN at one other k-point lined up the sheet and the film's middle by the potentials at their atoms. The insulator's edges are medians over 6 cells of the glass alone, which PET-MAD quenched and r²SCAN relaxed. They are from PBE0 with 1/ε∞ of exact exchange, in one snapshot of PET-MAD's zero-point and 300 K vibrations. The sheet is cut from the 2H crystal, as r²SCAN+rVV10 relaxes that. Its edges are the free sheet's in HSE06, each moved as spin–orbit coupling moves r²SCAN's. The code is our DFT code, but for the crystal, the spin–orbit shifts and the glass's ε∞, which are VASP's.", "check_against_measurements": {"summary": "This method failed its check, against 20 barriers for holes by photoemission on MoS₂ and WS₂ of one or more layers. A change of insulator was 1.31 eV off (root mean square), where 0.5 was allowed and predicting no change gives 1.28. The values were 1.0 eV off, and the worst, one each of TiO₂ and ZnO, 2.5 eV. Three changes of channel on silica were 0.95 eV off, against 0.57. Six conduction edges by internal photoemission were from 0.4 eV too low to 1.4 eV too high. These figures are from before hydrogen was tethered to the anions in the melt. The channel's gap, which the barrier for electrons subtracts, is unchecked, as are the density, the permittivity and the bonds.", "properties": {}}, "caveats": ["The barriers rest on the dipoles of the film's faces, which the potential and the assumed amount of hydrogen set, and the standard errors leave that out. The potential feels no long-range field, and nothing keeps a film unpolarised. So a stack's barriers are for the film's middle, between faces whose own can differ by 2 eV. An insulator that is grown on a sheet may meet it quite differently, and its screening of the sheet's gap isn't included.", "A stack has a gap if r²SCAN gives it over 0.3 eV at its one k-point. The others are averaged in, and the mean is unsound if they are the majority.", "By our own rule, a cell is partly crystallised if its cations' strongest Bragg peak is over half a perfect crystal's. Glassy ones have 0.15 to 0.4 of it, and some lie between.", "The hybrid's gaps of these glasses can miss those of real films by about 2 eV either way. Silica's is 9.9 eV against a measured 8.9 (Afanas'ev and Stesmans, 2000).", "The quick quench leaves defects in some films, such as molecules of water, or silicon with under four anions."], "this_stack": {"electron_barrier_ev": 1.875, "hole_barrier_ev": 5.282, "r2scan_gap_at_one_k_point_ev": 2.494}, "mean_of_all_stacks": {"electron_barrier_ev": 2.328, "hole_barrier_ev": 4.826, "percent_with_a_gap": 100.0}, "partly_crystallised": false, "strongest_bragg_peak_of_the_cations": 0.167, "closest_pair_across_without_hydrogen": {"atoms": "S–O", "angstrom": 3.07}, "hydrogens_on_no_anion": 0, "oxygens_with_two_or_more_hydrogens": 0, "quench_ps": 14.1, "structure_from_learned_potential": {"lattice_angstrom": [[10.97, 0.0, 0.0], [-5.485, 9.5, 0.0], [0.0, 0.0, 27.986]], "sites_fractional": [["W", 0.1851, 0.654, 0.0637], ["S", 0.8524, 0.3215, 0.0072], ["S", 0.851, 0.3204, 0.1188], ["W", 0.3516, 0.987, 0.0632], ["S", 0.0191, 0.6533, 0.0074], ["S", 0.0181, 0.6543, 0.1192], ["W", 0.1846, 0.1534, 0.0635], ["S", 0.8515, 0.8196, 0.0069], ["S", 0.852, 0.8216, 0.1188], ["W", 0.3524, 0.4872, 0.0644], ["S", 0.0201, 0.1556, 0.0072], ["S", 0.0173, 0.1537, 0.1187], ["W", 0.5184, 0.8203, 0.0629], ["S", 0.1875, 0.4877, 0.0088], ["S", 0.1843, 0.4871, 0.1195], ["W", 0.5185, 0.3204, 0.0638], ["S", 0.1856, 0.9878, 0.0074], ["S", 0.1849, 0.9869, 0.119], ["W", 0.6852, 0.6542, 0.0634], ["S", 0.3523, 0.3209, 0.009], ["S", 0.3512, 0.3195, 0.1199], ["W", 0.8522, 0.987, 0.0624], ["S", 0.5173, 0.6524, 0.0078], ["S", 0.5193, 0.6557, 0.1195], ["W", 0.6852, 0.1543, 0.0628], ["S", 0.351, 0.8199, 0.0074], ["S", 0.3527, 0.8214, 0.1191], ["W", 0.8519, 0.4876, 0.0633], ["S", 0.518, 0.1543, 0.0075], ["S", 0.5187, 0.1537, 0.1189], ["W", 0.0181, 0.8203, 0.063], ["S", 0.6843, 0.4865, 0.0076], ["S", 0.6854, 0.4876, 0.1193], ["W", 0.0183, 0.3207, 0.0632], ["S", 0.6844, 0.9875, 0.0067], ["S", 0.6864, 0.9873, 0.1175], ["Al", 0.1692, 0.1931, 0.7242], ["O", 0.8311, 0.4472, 0.23], ["O", 0.3988, 0.0529, 0.3878], ["O", 0.9702, 0.9237, 0.4795], ["O", 0.8916, 0.7732, 0.6469], ["Al", 0.5154, 0.5614, 0.7141], ["B", 0.3826, 0.1297, 0.771], ["O", 0.0566, 0.141, 0.5172], ["O", 0.1068, 0.0619, 0.8111], ["O", 0.3699, 0.6547, 0.6054], ["Al", 0.7554, 0.4856, 0.4741], ["O", 0.3403, 0.463, 0.2979], ["B", 0.5978, 0.5959, 0.5092], ["O", 0.4895, 0.413, 0.8618], ["O", 0.7525, 0.6138, 0.2494], ["B", 0.3879, 0.3268, 0.8941], ["O", 0.3245, 0.066, 0.812], ["O", 0.9286, 0.6808, 0.5741], ["B", 0.2436, 0.1503, 0.6374], ["O", 0.4934, 0.5887, 0.5343], ["B", 0.4939, 0.5105, 0.4348], ["O", 0.9428, 0.3538, 0.3756], ["B", 0.5842, 0.48, 0.6444], ["B", 0.0304, 0.6046, 0.8317], ["O", 0.1782, 0.261, 0.3397], ["O", 0.6048, 0.1933, 0.2683], ["O", 0.3591, 0.4657, 0.4401], ["O", 0.9243, 0.6287, 0.8443], ["O", 0.2784, 0.4713, 0.8262], ["O", 0.5115, 0.1534, 0.7538], ["O", 0.1177, 0.4862, 0.4326], ["O", 0.4329, 0.489, 0.77], ["O", 0.9988, 0.48, 0.8115], ["O", 0.1728, 0.7052, 0.838], ["O", 0.6619, 0.3422, 0.5133], ["B", 0.9961, 0.6795, 0.5308], ["O", 0.6299, 0.9625, 0.7679], ["B", 0.4125, 0.0502, 0.4363], ["B", 0.1869, 0.011, 0.8284], ["Al", 0.4834, 0.2308, 0.6976], ["O", 0.1669, 0.3895, 0.5197], ["O", 0.7774, 0.9699, 0.467], ["O", 0.9197, 0.8982, 0.5747], ["O", 0.4303, 0.633, 0.8895], ["B", 0.8394, 0.2929, 0.4087], ["O", 0.9917, 0.6816, 0.2493], ["O", 0.7339, 0.699, 0.5077], ["B", 0.7483, 0.0806, 0.4657], ["B", 0.2284, 0.3989, 0.331], ["O", 0.7755, 0.5713, 0.409], ["Al", 0.4576, 0.7238, 0.549], ["O", 0.3328, 0.6763, 0.4991], ["O", 0.5375, 0.4153, 0.6906], ["B", 0.5256, 0.7563, 0.8685], ["O", 0.1151, 0.4951, 0.9115], ["B", 0.9851, 0.002, 0.7817], ["O", 0.2935, 0.2737, 0.5431], ["O", 0.429, 0.8802, 0.5531], ["B", 0.5634, 0.0614, 0.2529], ["B", 0.3362, 0.1196, 0.366], ["B", 0.1279, 0.1522, 0.372], ["B", 0.0831, 0.4404, 0.388], ["Al", 0.8946, 0.9513, 0.4253], ["O", 0.0008, 0.0985, 0.3929], ["O", 0.5739, 0.4915, 0.4724], ["O", 0.374, 0.5809, 0.69], ["O", 0.3555, 0.8978, 0.8791], ["Al", 0.5304, 0.2348, 0.6002], ["B", 0.9144, 0.7736, 0.5997], ["O", 0.6255, 0.2376, 0.664], ["B", 0.7488, 0.4478, 0.3856], ["Al", 0.2481, 0.5089, 0.4728], ["Al", 0.7995, 0.8758, 0.5212], ["O", 0.6198, 0.0527, 0.2102], ["O", 0.1349, 0.7667, 0.5285], ["B", 0.5395, 0.2344, 0.5008], ["Al", 0.6052, 0.005, 0.5514], ["Al", 0.636, 0.1129, 0.7877], ["O", 0.5316, 0.413, 0.27], ["O", 0.2128, 0.0526, 0.5042], ["O", 0.77, 0.3691, 0.4212], ["O", 0.2852, 0.3516, 0.9107], ["O", 0.1169, 0.5625, 0.2254], ["B", 0.6878, 0.1744, 0.6407], ["B", 0.4196, 0.5999, 0.2814], ["O", 0.7953, 0.1593, 0.6549], ["O", 0.143, 0.0495, 0.6073], ["O", 0.4859, 0.186, 0.4571], ["O", 0.3876, 0.2077, 0.9101], ["B", 0.0066, 0.0202, 0.603], ["O", 0.1435, 0.8987, 0.8583], ["O", 0.9191, 0.5883, 0.4964], ["B", 0.6151, 0.5579, 0.2597], ["O", 0.8596, 0.9152, 0.8], ["O", 0.6279, 0.1366, 0.5945], ["Al", 0.6904, 0.8496, 0.779], ["B", 0.3091, 0.1643, 0.5299], ["O", 0.3765, 0.1578, 0.6401], ["O", 0.801, 0.7966, 0.3941], ["B", 0.3641, 0.8085, 0.2719], ["B", 0.2261, 0.8336, 0.8588], ["Al", 0.2985, 0.8174, 0.5071], ["O", 0.1814, 0.4787, 0.3516], ["O", 0.2163, 0.2323, 0.6646], ["B", 0.0817, 0.038, 0.4996], ["O", 0.6813, 0.1033, 0.501], ["O", 0.796, 0.1636, 0.4258], ["Al", 0.2511, 0.4807, 0.8897], ["O", 0.5854, 0.7282, 0.8277], ["O", 0.5726, 0.5898, 0.3962], ["B", 0.3722, 0.6172, 0.6472], ["B", 0.8554, 0.5771, 0.2431], ["O", 0.5657, 0.889, 0.8809], ["O", 0.7927, 0.2709, 0.7855], ["O", 0.7384, 0.9225, 0.6582], ["B", 0.1721, 0.2752, 0.5273], ["O", 0.3253, 0.1768, 0.7368], ["B", 0.2844, 0.4264, 0.7811], ["O", 0.4398, 0.1724, 0.5416], ["B", 0.7173, 0.6603, 0.3984], ["O", 0.2078, 0.0919, 0.3838], ["Al", 0.5632, 0.289, 0.3062], ["O", 0.2376, 0.7925, 0.2577], ["O", 0.4755, 0.9408, 0.2778], ["O", 0.7019, 0.4074, 0.3422], ["Al", 0.4723, 0.5413, 0.8335], ["O", 0.6552, 0.8744, 0.5534], ["O", 0.5694, 0.0874, 0.847], ["O", 0.369, 0.9327, 0.4604], ["O", 0.5909, 0.4151, 0.6057], ["O", 0.55, 0.6361, 0.2614], ["O", 0.0101, 0.0413, 0.7347], ["O", 0.6068, 0.6149, 0.649], ["O", 0.3987, 0.2082, 0.3297], ["O", 0.3741, 0.6924, 0.2832], ["O", 0.9539, 0.0967, 0.6223], ["O", 0.1825, 0.3362, 0.7539], ["O", 0.6674, 0.7255, 0.731], ["B", 0.8271, 0.0542, 0.6454], ["O", 0.8635, 0.308, 0.8676], ["B", 0.8804, 0.3507, 0.8201], ["B", 0.4965, 0.962, 0.8682], ["Al", 0.7485, 0.7758, 0.6724], ["B", 0.1142, 0.6752, 0.2443], ["H", 0.4366, 0.397, 0.2808], ["H", 0.5943, 0.9586, 0.2009], ["H", 0.0226, 0.4865, 0.2187], ["H", 0.7404, 0.3614, 0.2326], ["H", 0.9581, 0.7239, 0.8551], ["H", 0.7764, 0.2208, 0.8726], ["H", 0.0198, 0.4254, 0.9022], ["H", 0.4581, 0.1952, 0.8938]]}, "structure_after_r2scan": {"lattice_angstrom": [[10.97, 0.0, 0.0], [-5.485, 9.5, 0.0], [0.0, 0.0, 27.986]], "sites_fractional": [["W", 0.2782, 0.6838, 0.0658], ["S", 0.9436, 0.349, 0.0101], ["S", 0.9452, 0.3506, 0.1222], ["W", 0.4447, 0.0172, 0.0661], ["S", 0.1117, 0.6838, 0.0096], ["S", 0.1117, 0.6838, 0.1219], ["W", 0.2784, 0.1838, 0.0658], ["S", 0.9455, 0.8512, 0.0096], ["S", 0.9449, 0.8503, 0.1219], ["W", 0.4455, 0.5172, 0.0659], ["S", 0.1114, 0.1833, 0.0097], ["S", 0.1118, 0.1839, 0.122], ["W", 0.6115, 0.8504, 0.066], ["S", 0.2789, 0.517, 0.0101], ["S", 0.2784, 0.5169, 0.1219], ["W", 0.6119, 0.3506, 0.066], ["S", 0.2783, 0.017, 0.0098], ["S", 0.2779, 0.0171, 0.1221], ["W", 0.7786, 0.6845, 0.0655], ["S", 0.4458, 0.3506, 0.01], ["S", 0.4453, 0.3506, 0.1221], ["W", 0.9451, 0.0172, 0.066], ["S", 0.6115, 0.6842, 0.0096], ["S", 0.6121, 0.6838, 0.1219], ["W", 0.7779, 0.1836, 0.0664], ["S", 0.445, 0.8508, 0.0099], ["S", 0.4445, 0.8501, 0.1222], ["W", 0.9453, 0.517, 0.0657], ["S", 0.6115, 0.1836, 0.0099], ["S", 0.6111, 0.1841, 0.1223], ["W", 0.1117, 0.8505, 0.0659], ["S", 0.7784, 0.517, 0.0096], ["S", 0.779, 0.5186, 0.1214], ["W", 0.1112, 0.35, 0.0658], ["S", 0.7781, 0.0174, 0.01], ["S", 0.7783, 0.0166, 0.1222], ["Al", 0.1497, 0.1836, 0.7266], ["O", 0.7889, 0.4072, 0.2278], ["O", 0.3584, 0.0444, 0.3897], ["O", 0.9547, 0.9323, 0.4761], ["O", 0.8706, 0.7705, 0.6435], ["Al", 0.4959, 0.5536, 0.7162], ["B", 0.3573, 0.1057, 0.7694], ["O", 0.0402, 0.1436, 0.5174], ["O", 0.0882, 0.0454, 0.8131], ["O", 0.3567, 0.6532, 0.6063], ["Al", 0.7306, 0.487, 0.4692], ["O", 0.3135, 0.4732, 0.2938], ["B", 0.5823, 0.6025, 0.5067], ["O", 0.4802, 0.3951, 0.8597], ["O", 0.7087, 0.5789, 0.2359], ["B", 0.3799, 0.3052, 0.8923], ["O", 0.2928, 0.0247, 0.8068], ["O", 0.9023, 0.6786, 0.5693], ["B", 0.2214, 0.1434, 0.6382], ["O", 0.4808, 0.5907, 0.5345], ["B", 0.473, 0.5158, 0.4332], ["O", 0.9237, 0.3709, 0.3745], ["B", 0.5633, 0.4737, 0.6448], ["B", 0.0061, 0.5896, 0.8313], ["O", 0.1628, 0.2783, 0.3397], ["O", 0.5766, 0.1828, 0.268], ["O", 0.3379, 0.4661, 0.44], ["O", 0.9006, 0.6176, 0.8409], ["O", 0.2627, 0.4529, 0.8308], ["O", 0.4886, 0.135, 0.7527], ["O", 0.0968, 0.4871, 0.4332], ["O", 0.4143, 0.4818, 0.7717], ["O", 0.9727, 0.4647, 0.8108], ["O", 0.1475, 0.685, 0.8402], ["O", 0.6444, 0.3463, 0.5099], ["B", 0.9719, 0.6785, 0.5263], ["O", 0.6067, 0.945, 0.7687], ["B", 0.3868, 0.048, 0.4372], ["B", 0.1641, 0.9873, 0.8287], ["Al", 0.4638, 0.2239, 0.699], ["O", 0.1516, 0.3923, 0.5206], ["O", 0.7643, 0.9844, 0.4658], ["O", 0.9011, 0.8989, 0.5718], ["O", 0.4222, 0.6175, 0.8922], ["B", 0.8188, 0.3059, 0.4069], ["O", 0.9467, 0.6464, 0.238], ["O", 0.7151, 0.7096, 0.502], ["B", 0.7303, 0.0918, 0.4651], ["B", 0.2087, 0.4149, 0.3289], ["O", 0.7524, 0.5796, 0.4029], ["Al", 0.4407, 0.7233, 0.5493], ["O", 0.316, 0.6756, 0.4994], ["O", 0.5162, 0.408, 0.6911], ["B", 0.512, 0.7417, 0.8707], ["O", 0.1057, 0.4734, 0.9165], ["B", 0.967, 0.9893, 0.7836], ["O", 0.2766, 0.2744, 0.5437], ["O", 0.4071, 0.8769, 0.5541], ["B", 0.5381, 0.0472, 0.2564], ["B", 0.3094, 0.1246, 0.3686], ["B", 0.1083, 0.17, 0.372], ["B", 0.0647, 0.4514, 0.3875], ["Al", 0.8773, 0.9627, 0.4228], ["O", 0.9767, 0.1109, 0.3897], ["O", 0.5562, 0.496, 0.4698], ["O", 0.3565, 0.5742, 0.6904], ["O", 0.3327, 0.8734, 0.881], ["Al", 0.5082, 0.2294, 0.6011], ["B", 0.8915, 0.7716, 0.5961], ["O", 0.6037, 0.2315, 0.6639], ["B", 0.7208, 0.4544, 0.3799], ["Al", 0.2274, 0.5088, 0.4728], ["Al", 0.7821, 0.8837, 0.5185], ["O", 0.6324, 0.0276, 0.2306], ["O", 0.112, 0.7614, 0.5256], ["B", 0.5219, 0.2361, 0.4994], ["Al", 0.582, 0.0043, 0.5501], ["Al", 0.6112, 0.0945, 0.7888], ["O", 0.4894, 0.394, 0.2648], ["O", 0.1966, 0.0564, 0.5028], ["O", 0.7395, 0.3741, 0.4162], ["O", 0.2855, 0.3354, 0.9129], ["O", 0.0707, 0.5147, 0.2361], ["B", 0.6663, 0.1688, 0.6406], ["B", 0.3954, 0.6006, 0.2708], ["O", 0.7713, 0.1503, 0.6547], ["O", 0.1227, 0.0462, 0.6065], ["O", 0.4632, 0.1857, 0.4563], ["O", 0.3701, 0.1779, 0.9022], ["B", 0.9863, 0.0173, 0.6018], ["O", 0.1231, 0.8815, 0.861], ["O", 0.8953, 0.5931, 0.4904], ["B", 0.5756, 0.5342, 0.2485], ["O", 0.8404, 0.904, 0.8017], ["O", 0.6074, 0.1339, 0.594], ["Al", 0.6711, 0.8361, 0.7808], ["B", 0.2927, 0.1659, 0.5295], ["O", 0.3548, 0.152, 0.6408], ["O", 0.7785, 0.8073, 0.3926], ["B", 0.3218, 0.7999, 0.2637], ["B", 0.2031, 0.8136, 0.8611], ["Al", 0.2788, 0.8146, 0.5073], ["O", 0.1639, 0.4944, 0.3513], ["O", 0.1923, 0.222, 0.6665], ["B", 0.0656, 0.0426, 0.4979], ["O", 0.6549, 0.1047, 0.4998], ["O", 0.7832, 0.1818, 0.4269], ["Al", 0.244, 0.4618, 0.8961], ["O", 0.5696, 0.7139, 0.829], ["O", 0.5498, 0.601, 0.3957], ["B", 0.3581, 0.6129, 0.6477], ["B", 0.8112, 0.5394, 0.2336], ["O", 0.5481, 0.8745, 0.8816], ["O", 0.7668, 0.2527, 0.787], ["O", 0.7182, 0.9148, 0.6585], ["B", 0.1559, 0.2772, 0.528], ["O", 0.3058, 0.1664, 0.7378], ["B", 0.2667, 0.4145, 0.7848], ["O", 0.4235, 0.1745, 0.5411], ["B", 0.6951, 0.6704, 0.3958], ["O", 0.1883, 0.1128, 0.3879], ["Al", 0.5318, 0.2818, 0.3029], ["O", 0.1864, 0.759, 0.2529], ["O", 0.4083, 0.941, 0.2703], ["O", 0.671, 0.4106, 0.3371], ["Al", 0.458, 0.5263, 0.8363], ["O", 0.6372, 0.878, 0.5513], ["O", 0.5405, 0.0669, 0.8473], ["O", 0.3552, 0.934, 0.4622], ["O", 0.5693, 0.409, 0.6059], ["O", 0.5172, 0.6183, 0.2487], ["O", 0.9922, 0.0295, 0.7365], ["O", 0.587, 0.6087, 0.6492], ["O", 0.375, 0.208, 0.3316], ["O", 0.3725, 0.7092, 0.2692], ["O", 0.932, 0.0912, 0.6219], ["O", 0.1644, 0.3257, 0.757], ["O", 0.6508, 0.7166, 0.7315], ["B", 0.8053, 0.0468, 0.6454], ["O", 0.8387, 0.303, 0.8695], ["B", 0.8544, 0.3369, 0.8212], ["B", 0.4729, 0.9415, 0.8695], ["Al", 0.7294, 0.7687, 0.6728], ["B", 0.0668, 0.6355, 0.2419], ["H", 0.3987, 0.3839, 0.2763], ["H", 0.6028, 0.9309, 0.2234], ["H", 0.9773, 0.437, 0.2289], ["H", 0.7003, 0.3195, 0.2334], ["H", 0.9344, 0.71, 0.8544], ["H", 0.7513, 0.2181, 0.8764], ["H", 0.0107, 0.4111, 0.9054], ["H", 0.4406, 0.1663, 0.8853]]}, "definitions": "The barrier for holes is the channel's valence edge less the insulator's, and that for electrons is the insulator's conduction edge less the channel's. By our own rule, the glass's valence edge passes over one filled level for every 20 anions, which in oxides usually puts it 0.2 to 0.7 eV under the highest, and with nitrogen can put it further. Its conduction edge passes over up to as many empty levels that are spread over fewer than ten atoms.", "run_times": ["r²SCAN and HSE06 on the channel in our DFT code, 2 runs (3 to 12 atoms): 22 to 28 s each on 16 vCPUs (AMD EPYC, Intel Xeon).", "melt, quench and vibrations of the glass with PET-MAD, 6 runs (125 atoms): 2,327 to 3,425 s each on 4 vCPUs (AMD EPYC).", "r²SCAN relaxation of the glass in our DFT code, 6 runs (125 atoms): 206 to 721 s each on 16 vCPUs (AMD EPYC, Intel Xeon).", "levels of the glass in our DFT code, once with HSE06 and twice with dielectric-dependent PBE0, 6 runs (125 atoms): 221 to 334 s each on 16 vCPUs (AMD EPYC).", "melt and quench of the film with PET-MAD, 16 runs (152 atoms): 1,236 to 3,386 s each on 4 vCPUs (AMD EPYC, Intel Xeon).", "relaxation of the sheet on the film with PET-MAD and D3, 16 runs (188 atoms): 321 to 999 s each on 4 vCPUs (AMD EPYC, Intel Xeon).", "r²SCAN+rVV10 relaxation of the stack in our DFT code, 16 runs (188 atoms): 51 to 105 s each on 16 vCPUs (AMD EPYC)."]}